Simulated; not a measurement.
{"fragment": "H", "formula": "H", "covered_by": "I*, 8 in the cell, or 5.7 a nm²", "face": "Al₃Ta(110)", "about": "Part of a network of reactions for the thermal atomic layer deposition of Al3Ta on itself. The slab was cut from the crystal at rev-vdW-DF2's lattice (a = 3.846, c = 8.550 Å), and is 8.1 Å thick, with its lowest 57% of atoms held and Al outermost. In rev-vdW-DF2 it had the lowest surface energy of 23 endings of 9 low-index faces that aren't polar, each in its smallest cell, at chemical potentials midway between those of the film's equilibria with its two neighbouring solids. In rev-vdW-DF2's tests of this slab with Cl, CO and an adatom, a finer k-mesh than the energies' moved an energy of adsorption by up to 0.01 eV (0.7%), a wider cell (where the site was the same) by 0.01 eV (0.6%), and more held layers by 0.04 eV (2.3%), where the percentages are of those energies' mean size.", "method": "Plane-wave PAW DFT in our DFT code. rev-vdW-DF2 made the structures and vibrations, from starts that learned potentials proposed, and r²SCAN+rVV10, optB88-vdW and RPBE are single points on those structures. optB88-vdW is close kin to rev-vdW-DF2, so their agreement shows little. RPBE has no dispersion, so it binds large fragments too weakly, to the slab and to each other. A star marks what is adsorbed. Energies are electronic, with no zero-point energy unless they say so. PET-MAD ran with D3 dispersion. The slab is Al66Ta18, with its lowest 48 atoms held, in a cell of 1.40 nm² by 25 Å, with a dipole correction. Its k-mesh is 2×2 shifted for structures and 3×3 for energies, which are extrapolated from a Gaussian smearing of 0.2 eV. Each energy had a search for lower electronic states. rev-vdW-DF2's also tested for a magnet, and the other methods have spin only where it found one. In a bond or a structure the slab's atoms are marked (s) and the layer's (l), and z is from the slab's highest atom under the layer alone. Atoms count as bonded within 1.22 times the sum of their covalent radii plus 0.1 Å, and hollows of different stacking aren't told apart. Wavenumbers are with the slab held still, so by the reduced mass the stretch of a bond to one of its atoms is too low, by up to about half where that atom is much the lighter. The layer is held still too, so the stretch of a heavy atom's bond to one of its light atoms can be several times too low. The layer's copies are spectators, and whatever the equation names is added to them. Every structure has that same count, which stay whole on the slab but are arranged anew, and its energy is taken against the layer alone, as its own search arranged it, which needn't be the lowest way. What is added can squeeze the spectators into the rest of a small cell, which can cost more than on a wide face at this coverage. Only a metal atom that is added, bare or in a complex, may bond to spectators, and not if one of its ligands is their like. Any other bond to one counts as another species, and so as another step. Whether such a layer would form, or last at a process's temperature, isn't tested here.", "the_layer_alone_in_rev-vdW-DF2": {"copies_by_their_bonds": {"I to 2 Al": 4, "I to 2 Al and 1 Ta": 2, "I to 1 Al": 2}}, "known_errors": ["Against 9 binding energies of H, O and small molecules on Ru, Rh and Ir, derived from measurements, the mean absolute error was 0.33 eV (29% of the mean size) in rev-vdW-DF2, 0.49 (43%) in r²SCAN+rVV10, 0.33 (29%) in optB88-vdW and 0.29 (25%) in RPBE. In rev-vdW-DF2, all of them were too strong. RPBE's error is mostly that of NH₃ and two alkanes, which it binds too weakly or not at all. In rev-vdW-DF2, 7 differences between them of over 0.2 eV (0.61 on average) were 25% off, and 100% had the right sign. So rev-vdW-DF2 missed our pass mark (0.2 eV and 25%, with differences under 50% off and 85% right in sign). Trends between faces are barely tested. No measured case had a halogen, a precursor or a large ligand, or was on Mo or a compound.", "That check is of clean faces. Among spectators only two values were checked, water's binding among O on Ru and CO's barrier to burning among O on Rh (with 0.44 of a layer, against the measured 0.5), and the mean absolute error was 0.18 eV (20% of the mean size) in rev-vdW-DF2, 0.33 (37%) in r²SCAN+rVV10, 0.18 (21%) in optB88-vdW and 0.27 (30%) in RPBE. These are too few for a pass.", "A lower arrangement may exist. A fragment that is no step's reactant has seldom had such a start.", "Of 161 random states and tops on covered faces, a search twice as long from another seed found one lower by over 0.1 eV for 29 (18%), by 1.12 eV at most, and only a higher one for 25. It found one for 1 of the 2 that had none.", "In 14 random cases with no spin in the narrower cells, VASP's r²SCAN+rVV10 gave the saddles' heights over their two ends within 0.008 eV of this program's on average (1.0% of their mean size), and 0.04 eV at worst."], "search": "The learned potential PET-MAD relaxed 68 starts, and then 32 changes to the lowest. Some were set aside, as it bonded to a spectator (10 starts); one of the slab's atoms left its site (1 start); a spectator rose out of contact with the slab (1 start). Another learned potential relaxed the lowest again. DFT relaxed 3 of the proposed structures.", "reaction": "0.5 H2(g) → H*", "its_energy_eV": {"covered": {"r²SCAN+rVV10": -0.46, "optB88-vdW": -0.41, "RPBE": -0.31, "signs": "agree"}, "clean": {"rev-vdW-DF2": 0.06, "r²SCAN+rVV10": 0.05, "optB88-vdW": 0.05, "RPBE": 0.14}}, "rise_from_the_clean_face_eV": {"rev-vdW-DF2": -0.48, "r²SCAN+rVV10": -0.51, "optB88-vdW": -0.46, "RPBE": -0.46, "range": "0.05 eV, 10% of their mean size (0.05 eV without RPBE)", "signs": "agree"}, "in_rev-vdW-DF2": {"bonded": "H to 1 Al and 1 Ta", "bonded_on_the_clean_face": "H to 2 Al", "bonds_to_the_slab_Å": {"H1–Ta(s)": [1.83], "H1–Al(s)": [1.98]}, "bader_charge_e": -0.59, "work_function_eV": {"the_layer_alone": 5.06, "with_it": 5.11}, "wavenumbers_cm-1": "394 561 1642", "to_the_nearest_spectators_Å": ["H1–I(l) 3.12", "H1–I(l) 3.35", "H1–I(l) 3.45"], "structure_Å": "H1 0.00 0.00 0.28; Ta(s) -0.33 0.32 -1.49; Al(s) 0.99 -1.70 0.00; I(l) -0.71 -2.38 2.16; I(l) 2.69 -0.76 2.11; I(l) -0.35 2.82 2.24"}, "run_times": ["a search for a fragment's layers with the learned potential PET-MAD (102 atoms): 1,970 s on 16 vCPUs (AMD EPYC).", "anneals by molecular dynamics, and relaxations with a learned potential, and not DFT (92 atoms): 148 s on one shared H100.", "relaxations with a learned potential, and not DFT, 2 runs (92 to 93 atoms): 1 s each on one shared H100.", "rev-vdW-DF2 relaxation of a slab in our DFT code, 8 runs (92 to 93 atoms): 62 to 278 s each on 16 vCPUs (AMD EPYC, Intel Xeon).", "rev-vdW-DF2 single point on a slab in our DFT code, with a search for lower electronic states, 3 runs (92 to 93 atoms): 21 to 348 s each on 16 vCPUs (AMD EPYC).", "a search for a fragment's poses with the learned potential PET-MAD (85 atoms): 38 s on 16 vCPUs (Intel Xeon).", "a search for a fragment's poses among spectators with the learned potential PET-MAD (93 atoms): 321 s on 16 vCPUs (Intel Xeon).", "r²SCAN+rVV10 single point on a slab in our DFT code, with a search for lower electronic states, 2 runs (92 to 93 atoms): 203 to 236 s each on 16 vCPUs (AMD EPYC, Intel Xeon).", "optB88-vdW single point on a slab in our DFT code, with a search for lower electronic states, 2 runs (92 to 93 atoms): 91 to 111 s each on 16 vCPUs (AMD EPYC, Intel Xeon).", "RPBE single point on a slab in our DFT code, with a search for lower electronic states, 2 runs (92 to 93 atoms): 63 to 73 s each on 16 vCPUs (AMD EPYC).", "rev-vdW-DF2 force constants of an adsorbate by finite differences in our DFT code (93 atoms): 246 s on 16 vCPUs (Intel Xeon)."]}